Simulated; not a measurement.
{"formula": "ScPO4", "space_group": "I4_1/amd", "property": "point defect", "of": {"defect": "Mg on Sc's site"}, "method": {"name": "HSE06 supercell at one k-point, with the atoms held where r²SCAN left them after a search in PBEsol, and corrected for its size", "program": "VASP 6.6.1, with our DFT code for the band gap and the permittivities, and pydefect 0.10.1 for the correction", "known_error": "Only two deep acceptors' levels were checked, which were 0.06 and 0.13 eV deeper than measured; it binds localised holes less deeply than our study in r²SCAN, by up to 2 eV in the widest gaps."}, "notes": ["Charges from +1 to −1 were calculated, in a supercell of 96 atoms whose images lie 11.0 Å apart. There, at one mean-value k-point, away from Γ, VASP relaxed eight defect structures with PBEsol, and then, with r²SCAN, the best at each charge that the defect held. A relaxation stops, often at its first step in the second functional, once it is predicted to gain under 4 meV more in the first or 8 meV in the second, and that gain is counted. One that runs out of steps may have up to 50 meV left. The size correction (after Kumagai and Oba) uses a static permittivity of 10.2 to 12.7 by axis.", "Only the nearest neighbours are listed, so longer bonds may be left out.", "The remaining notes are on the crystal's structure and ground state.", "The gap in r²SCAN is typically 20 to 30% too narrow, by our tests."], "caution": "Some of these results are doubtful; see the notes after them.", "values": {"host_band_gap_eV": 6.7, "stable_charges": [0, -1], "further_charges_may_be_stable": true, "transition_levels": [{"charges": "0/-1", "above_valence_band_eV": null, "below_conduction_band_eV": null}]}, "structure": {"origin_choice": 2, "cell": {"a": 6.591, "c": 5.793}, "sites": [["Sc", "4a", 0, 0.75, 0.125], ["P", "4b", 0, 0.25, 0.375], ["O", "16h", 0, 0.0698, 0.2065]], "relaxed_in": "r²SCAN", "starting_structure": "a measured one from the Crystallography Open Database"}, "ground_state": {"method": "r²SCAN", "program": "our DFT code", "energy_above_hull_meV_per_atom": 0, "magnetic_order": "none"}, "notes_on_the_results": {"notes": ["VASP then ran HSE06 on two of the defect's structures and on the perfect cell, with the atoms held. Those are the states that were stable in r²SCAN or might become so, and the hybrid hasn't tested any other charge. The valence-band top is the perfect cell's highest level, moved by r²SCAN's step from its k-point to the true top, and the gap of 6.7 eV is HSE06's by our DFT code.", "As the Fermi level rises through the gap, the defect's charge goes from 0 to −1. (0/−1) isn't settled: at a charge of 0, the study in r²SCAN, with self-interaction taken out, traps its hole, and the hybrid binds it less than that study does, and by under 0.6 eV if at all, on a structure from that study. It isn't known whether the defect can turn positive.", "Counting from the valence-band top, the study from r²SCAN's energies, in the same gap, has (0/−1) at 1.01 eV. That study's energy at a charge of 0 isn't plain r²SCAN's, whose self-interaction tends to spread a carrier. The trapped hole's energy is taken from its orbital, as calculated in the same structure without that carrier.", "At a charge of −1, it has 8 O at 2.15 to 2.32 Å, where Sc had 8 O at 2.16 to 2.26 Å.", "With self-interaction taken out, the study in r²SCAN traps a hole 1.01 eV from the valence-band top, at a charge of 0. Methods can differ by half an eV or more on such a carrier, even on one structure.", "These further numbers aren't settled. A state at a charge of 0 isn't counted, since a carrier is bound less than in r²SCAN with its self-interaction taken out. If it is counted, then by HSE06's own states, at 0 and −1, (0/−1) lies 0.41 eV above the valence-band top.", "No starting structure put a second hole into the first one's distortion, so a state with two may lie lower than any here, which would deepen its level or add one.", "HSE06 often makes so wide a gap too narrow, by a few tenths of an eV or, in the widest, by over 2 eV, so levels may lie further from one edge or both than is given, and one just inside the true gap may be missed."]}, "run_times": {"this_property": ["Our DFT code, r²SCAN single point (12 atoms, 72 k-points): 6 s on 4 vCPUs (Intel Xeon Platinum 8375C).", "Our DFT code, HSE06 single point with band energies (12 atoms, 45 k-points, bands at 3 k-points): 20 s on 16 vCPUs (AMD EPYC).", "Our DFT code, r²SCAN single point with band energies (12 atoms, 192 k-points, bands at 4 k-points): 6 s on 4 vCPUs (AMD EPYC).", "Our DFT code, r²SCAN DFPT Γ-point phonons, permittivity and Born charges with their ground state (12 atoms, 72 k-points, further k-points of its own for the field's response): 12 s on 16 vCPUs (Intel Xeon).", "pydefect, finite-size charge corrections, 15 runs: 2 to 4 s each on 4 vCPUs (AMD EPYC), summing to 51 s.", "Its runs, timed or not, include those on the perfect crystal, and the semilocal search for the defect's structures."]}}